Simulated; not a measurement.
{"formula": "ScCu4ZnGa2", "space_group": "R-3m", "property": "electric field gradients and quadrupole couplings", "method": {"name": "r²SCAN", "program": "dft", "known_error": "In our tests on 74 crystals, 83 quadrupole couplings of various elements lay typically 10% from the measured ones, and within 25% four times in five, though small ones can be far off."}, "notes": ["The gradients are for atoms at rest. Vzz is the tensor's principal value of largest size. A coupling is the size of eQVzz/h, for the isotope's tabulated quadrupole moment Q (Stone, IAEA, INDC(NDS)-0833, 2021). A site's number counts its element's sites in the structure's order."], "caution": "Some of these results are doubtful; see the notes after them.", "values": {"sites": {"Sc": {"Vzz_1e21_V_per_m2": -1.26, "asymmetry": 0.0, "isotope": "45Sc", "quadrupole_coupling_size_MHz": 6.7, "highest_NQR_line_MHz": 1.43}, "Cu1": {"Vzz_1e21_V_per_m2": 0.11, "asymmetry": 0.0, "Vzz_axis": "along c (towards a neighbouring Ga)", "isotope": "63Cu", "quadrupole_coupling_size_MHz": 0.576, "highest_NQR_line_MHz": 0.288}, "Cu2": {"Vzz_1e21_V_per_m2": 2.69, "asymmetry": 0.0, "Vzz_axis": "along c (towards a neighbouring Zn)", "isotope": "63Cu", "quadrupole_coupling_size_MHz": 14.3, "highest_NQR_line_MHz": 7.16}, "Zn": {"Vzz_1e21_V_per_m2": 0.14, "asymmetry": 0.0, "isotope": "67Zn", "quadrupole_coupling_size_MHz": 0.428, "highest_NQR_line_MHz": 0.128}, "Ga": {"Vzz_1e21_V_per_m2": 6.67, "asymmetry": 0.0, "isotope": "69Ga", "quadrupole_coupling_size_MHz": 27.6, "highest_NQR_line_MHz": 13.8}}}, "structure": {"cell": {"a": 4.154, "c": 22.558}, "sites": [["Sc", "3a", 0, 0, 0], ["Cu", "6c", 0, 0, 0.1284], ["Cu", "6c", 0, 0, 0.3941], ["Zn", "3b", 0, 0, 0.5], ["Ga", "6c", 0, 0, 0.2525]], "relaxed_in": "r²SCAN", "starting_structure": "a calculated one from the Alexandria database"}, "ground_state": {"method": "r²SCAN", "program": "dft", "energy_above_hull_meV_per_atom": 92, "magnetic_order": "none"}, "notes_on_the_results": {"notes": ["At Cu1, a coarser mesh of k-points changes the gradient by 24%.", "By Löwdin's projections, Cu1's d orbitals hold 9.76 electrons, and dxy + dx²−y² − (dxz + dyz)/2 − dz² is 0.00, with z along the axis of Vzz; Cu2's d orbitals hold 9.72 electrons, and dxy + dx²−y² − (dxz + dyz)/2 − dz² is −0.03, with z along the axis of Vzz. These counts move charge from anions to cations, so they compare only between sites with like neighbours, and to about 0.03 electron. A positive imbalance makes Vzz more positive, but uneven p orbitals, which aren't counted, often outweigh it.", "At Sc, Zn and Ga, a coarser mesh of k-points may change the gradient by up to a quarter, or by 0.04 × 10²¹ V/m² where it is small."]}, "run_times": {"this_property": ["r²SCAN single point with electric field gradients, 2 runs (8 atoms): 17 s (2,025 k-points) and 25 s (4,000 k-points) on 16 vCPUs (AMD EPYC).", "r²SCAN single point (8 atoms, 864 k-points): 30 s on 4 vCPUs (AMD EPYC).", "Together these used 13 vCPU-minutes."]}}